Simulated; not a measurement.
{"formula": "Na3UTi2S6", "space_group": "C2/m", "property": "band gap", "method": {"name": "HSE06, without phonons or spin–orbit coupling", "program": "dft", "known_error": "We have no test on such magnets, and in our tests on four magnetic dioxides of actinides HSE06 missed the measured gap by 0.3 eV on average."}, "notes": ["Whether the gap is direct is judged in the zone of the magnetic cell, which is twice as large as the crystal's primitive cell and folds its bands.", "HSE06 can hold up moments and open a false gap in a compound that is really a metal, as many with one d electron or a mixed valence are.", "HSE06 with spin–orbit coupling isn't set up here for magnets.", "Spin–orbit coupling, which is left out, splits a partly filled f shell, and may change this gap markedly.", "The remaining notes are on the crystal's structure and ground state.", "A partly filled 5f shell has several states in r²SCAN, and a calculation can end in one that is up to 0.1 eV per atom above the lowest, with another gap and another ranking of the magnetic orders.", "The ground state's moments on uranium are the spins alone, without the orbital moments that spin–orbit coupling brings. The real moments on uranium, and their order, may be quite different, or they may vanish.", "r²SCAN puts the filled 5f levels of uranium too high and the empty ones too low, which can close a gap.", "Without a U, r²SCAN can turn an insulating sulfide or selenide with moments into a metal, as r²SCAN did GaV₄S₈ in our tests, though most such metals had no gap in HSE06 either.", "r²SCAN can give a metal moments that are too large, or that the real one lacks, and can choose the wrong order."], "caution": "Some of these results are doubtful; see the notes after them.", "values": {"band_gap_eV": 0.96, "gap_type": "indirect", "least_direct_gap_eV": 1.06, "band_gap_with_spin_orbit_eV": null}, "structure": {"cell": {"a": 6.481, "b": 11.224, "c": 6.968, "beta": 107.98}, "sites": [["Na", "2a", 0, 0, 0], ["Na", "4g", 0, 0.3375, 0], ["U", "2d", 0, 0.5, 0.5], ["Ti", "4h", 0, 0.1724, 0.5], ["S", "4i", 0.2186, 0, 0.7149], ["S", "8j", 0.2519, 0.3245, 0.72]], "relaxed_in": "r²SCAN", "starting_structure": "a calculated one from the Alexandria database"}, "ground_state": {"method": "r²SCAN", "program": "dft", "energy_above_hull_meV_per_atom": 18, "band_gap_eV": 0.0, "band_gap_with_spin_orbit_eV": 0.0, "magnetic_order": "antiferromagnetic", "kind_of_order_is_decided_in_this_method": false}, "notes_on_the_results": {"notes": ["HSE06's state is the lower of two that were found with the d or f orbitals filled differently, by 15 meV per atom.", "The structure was relaxed as a metal's, since r²SCAN leaves it no gap.", "The remaining notes are on the crystal's structure and ground state.", "The magnetic order is undecided, since the lowest states are too close to rank with confidence."]}, "run_times": {"this_property": ["HSE06 single point with band energies, 2 runs (24 atoms, 45 k-points, bands at 10 k-points, spin-polarised): 20 to 43 min each on 32 vCPUs.", "PBEsol+U single point, 2 runs (24 atoms, 9 k-points, spin-polarised): 22 s to 3.1 min each on 4 vCPUs (Intel Xeon).", "PBEsol+U search for the lowest filling of the orbitals (24 atoms, 9 k-points, spin-polarised, light settings): 12 min on 4 vCPUs (Intel Xeon).", "Together these used 35 vCPU-hours."]}}